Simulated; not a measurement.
{"formula": "FeNi2", "space_group": "Cmcm", "property": "relaxed structure and formation energy", "method": {"name": "r²SCAN", "program": "dft", "known_error": "On magnetic metals in our tests, it missed measured formation enthalpies by 0.08 eV per atom and volumes by 2% on average. Its competing phases and elements may have used any of our builds. Put on one zero, their energies agreed within 0.13 meV per atom in nine of ten, but about one magnetic run in fifty ended in another state."}, "notes": ["A learned potential took the relaxation's first steps, and DFT finished it. No distortion of lower symmetry was looked for, except any that an order of spins or orbitals brings, so the crystal may be unstable against one.", "The hull is built from a list of measured and predicted phases of these elements, in the same method. Most of those were relaxed by a learned potential and then loosely by DFT, which in a few left the potential's cell as it was.", "In our tests the cohesive energies of 22 transition metals missed by 0.4 eV per atom on average, and a compound carries its elements' errors in proportion.", "The states at the Fermi level are averaged over about 0.1 eV.", "A label such as Ni1 counts that element's sites, in the structure's order.", "The formation energy is relative to ferromagnetic bcc Fe and ferromagnetic fcc Ni.", "r²SCAN puts the magnetic metals Cr, Fe and Co too low in energy beside many of their compounds, so one that has been made can seem unstable, most of all where that element is among its competing phases. In our tests, the formation energies of CoSb, Co₂P, Zr₂Co, HfCo₂, FeGe, FeSi and Cr₃Si lay about 0.1 to 0.2 eV per atom above measured ones, but those of Pt's alloys with Cr or Fe (CrPt₃, FePt, FePt₃ and Fe₃Pt) lay about as far below.", "r²SCAN can give a metal moments that are too large, or that the real one lacks, and can choose the wrong order."], "values": {"formation_energy_eV_per_atom": 0.016, "energy_above_hull_meV_per_atom": 137, "cohesive_energy_eV_per_atom": 4.64, "band_gap_eV": 0.0, "states_at_fermi_level_per_eV_per_atom": 0.99, "unenhanced_sommerfeld_coefficient_mJ_per_K2_per_mol_of_atoms": 2.34, "density_g_per_cm3": 8.71, "volume_Å3_per_atom": 11.0, "magnetic_order": "ferromagnetic", "kind_of_order_is_decided_in_this_method": true, "net_moment_μB_per_formula_unit": 4.28, "dimensions_of_bonding": 3, "is_polar": false, "nearest_neighbours_Å": {"Fe–Ni": 2.43, "Ni–Ni": 2.44}, "neighbours": {"Fe": "6 Ni (2 at 2.43, 2 at 2.48 and 2 at 2.61 Å) and 6 Fe (2 at 2.47 and 4 at 2.55 Å) [anticuboctahedron]", "Ni1": "10 Ni at 2.44 to 2.50 Å and 2 Fe at 2.48 Å [anticuboctahedron]", "Ni2": "4 Fe (2 at 2.43 and 2 at 2.61 Å) and 8 Ni (2 at 2.47, 2 at 2.49 and 4 at 2.50 Å) [anticuboctahedron]"}, "lowest_mixture_of_other_formulas": [{"formula": "FeNi3", "space_group": "Pm-3m", "share_of_atoms": 0.667, "formation_energy_eV_per_atom": -0.13, "structure_is_from": "the Materials Project"}, {"formula": "FeNi", "space_group": "P4/mmm", "share_of_atoms": 0.333, "formation_energy_eV_per_atom": -0.105, "structure_is_from": "the Materials Project"}], "energy_above_that_mixture_meV_per_atom": 137}, "measured": ["Measured on FeNi2 (awaruite, Pm-3m): density 8.1 g/cm³ (natural mineral, specific gravity, minor Co, S and SiO2).", "Measured on FeNi2 (alloy, Fm-3m): saturation moment per atom 1.444 μB (2 K, SQUID)."], "structure": {"cell": {"a": 2.469, "b": 13.217, "c": 4.047}, "sites": [["Fe", "4c", 0, 0.2142, 0.25], ["Ni", "4c", 0, 0.5519, 0.25], ["Ni", "4c", 0, 0.8879, 0.25]], "relaxed_in": "r²SCAN", "before_relaxation": {"source": "a calculated one from the Alexandria database", "space_group": "Cmcm", "cell": {"a": 2.484, "b": 13.115, "c": 4.11}, "sites": [["Fe", "4c", 0, 0.2185, 0.25], ["Ni", "4c", 0, 0.5542, 0.25], ["Ni", "4c", 0, 0.8877, 0.25]]}}, "notes_on_the_results": {"notes": ["Another structure of this formula, one from Alexandria in space group I4_1/amd, lies 122 meV per atom below the crystal. That structure has a formation energy of −0.106 eV per atom and 10.9 Å³ per atom, and is listed with 12 atoms in its primitive cell. On its own mesh of k-points, that structure's gap is zero in r²SCAN."]}, "run_times": {"relaxation_and_ground_state": ["The learned potential PET-OMat, first guess at the structure, which DFT may not use (6 atoms): 11 s on 4 vCPUs (AMD EPYC).", "r²SCAN single point, 8 runs (6 atoms): from 13 s (864 k-points, light settings) to 53 s (864 k-points, spin-polarised, light settings) on 4 vCPUs (Intel Xeon), summing to 4.0 min.", "r²SCAN single point, 11 runs (spin-polarised): from 10 s (12 atoms, 432 k-points, light settings) to 58 s (24 atoms, 200 k-points, light settings) on 16 vCPUs, summing to 5.0 min.", "r²SCAN relaxation, 7 runs (spin-polarised): from 12 s (6 atoms, 1,280 k-points, 5 steps) to 92 s (24 atoms, 312 k-points, 5 steps) on 16 vCPUs, summing to 4.2 min.", "r²SCAN single point with band energies (6 atoms, 1,280 k-points, bands at 561 k-points, spin-polarised): 9 s on 16 vCPUs (AMD EPYC).", "Together these used 2.8 vCPU-hours."]}}